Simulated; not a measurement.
{"formula": "Cs2AgCl3", "space_group": "Pnma", "property": "phonon spectrum", "method": {"name": "harmonic phonons by finite displacements in r²SCAN+rVV10", "program": "The DFT code for the forces and phonopy 4.13 for the interpolation, with our own scripts for the force constants and sums", "known_error": "In our tests of r²SCAN on insulators without moments, the highest optical frequency at Γ, without any longitudinal shift, was typically 1.3% from the measured one (91 crystals) and the entropy at 298 K 1.2% (62), with nine in ten within about 6 and 4%, but one soft polar mode was 30% too low."}, "notes": ["The force constants are from frozen waves at 8 distinct wavevectors, on a superlattice that is at least 9 Å across.", "The LO–TO splitting is from Born charges and ε∞ found by perturbation theory with r²SCAN.", "The optical frequencies at Γ are without the shift of the longitudinal modes.", "On a superlattice under 10 Å across the displacements may be off by 5% or more, since it has few of the long waves on which they rest.", "The sums over the modes are given whether or not the crystal survives to each temperature, and leave out anharmonicity and thermal expansion.", "An instability between the calculated wavevectors could be missed, as could a weak one to a uniform strain.", "The Debye temperature is that of a Debye spectrum with the same mean frequency, and can lie far from the usual one, which rests on the sound waves.", "The dispersion's lines are in the reciprocal axes of the conventional cell, and run from Γ up to the wave that doubles the primitive cell. A point with * is interpolated, which is least sure for the lowest branches, and can make a real mode imaginary. At ζ = 0 the longitudinal modes have their shift for that direction. On a superlattice under 10 Å across, a low mode with * can be off by half or more, as one was in our test of HfVGe.", "Wavevectors q are in the reciprocal axes of the conventional cell.", "The remaining notes are on the crystal's structure and ground state.", "r²SCAN+rVV10 puts Cu's and Ag's filled d levels too high, so such a compound's gap is typically 1 to 2 eV too narrow, and can close."], "structure": {"cell": {"a": 13.087, "b": 4.513, "c": 13.685}, "sites": [["Cs", "4c", 0.0127, 0.25, 0.173], ["Cs", "4c", 0.1732, 0.25, 0.5188], ["Ag", "4c", 0.2544, 0.25, 0.8005], ["Cl", "4c", 0.137, 0.25, 0.951], ["Cl", "4c", 0.2765, 0.25, 0.2106], ["Cl", "4c", 0.4421, 0.25, 0.8595]], "relaxed_in": "r²SCAN+rVV10", "starting_structure": "a measured one from the Crystallography Open Database"}, "values": {"has_imaginary_modes": false, "highest_frequency_cm-1": 215, "optical_frequencies_at_gamma_cm-1": [26, 26, 29, 32, 34, 35, 35, 36, 36, 38, 39, 39, 46, 47, 48, 51, 52, 52, 53, 55, 55, 57, 58, 60, 62, 63, 64, 66, 67, 71, 76, 77, 77, 99, 100, 102, 103, 104, 105, 106, 106, 109, 111, 115, 116, 120, 121, 122, 123, 131, 134, 139, 140, 141, 145, 147, 155, 181, 181, 181, 181, 187, 188, 189, 191, 203, 206, 206, 208], "highest_longitudinal_frequency_at_gamma_cm-1": 213, "frequencies_at_zone_boundary_cm-1": {"q = (1/2, 0, 0)": [16, 16, 18, 18, 29, 29, 30, 30, 36, 36, 38, 38, 38, 38, 39, 39, 44, 44, 52, 52, 54, 54, 54, 54, 58, 58, 60, 60, 65, 65, 70, 70, 71, 71, 75, 75, 100, 100, 101, 101, 105, 105, 106, 106, 110, 110, 116, 116, 121, 121, 126, 126, 137, 137, 141, 141, 144, 144, 153, 153, 181, 181, 181, 181, 188, 188, 197, 197, 206, 206, 208, 208], "q = (0, 0, 1/2)": [17, 17, 18, 18, 30, 30, 32, 32, 36, 36, 36, 36, 38, 38, 41, 41, 46, 46, 50, 50, 50, 50, 52, 52, 56, 56, 62, 62, 67, 67, 68, 68, 73, 73, 78, 78, 99, 99, 102, 102, 105, 105, 106, 106, 111, 111, 114, 114, 121, 121, 126, 126, 135, 135, 142, 142, 146, 146, 157, 157, 181, 181, 181, 181, 188, 188, 190, 190, 204, 204, 210, 210], "q = (1/2, 0, 1/2)": [22, 22, 23, 23, 24, 24, 24, 24, 37, 37, 37, 37, 41, 41, 42, 42, 48, 48, 51, 51, 53, 53, 53, 53, 56, 56, 57, 57, 62, 62, 68, 68, 74, 74, 78, 78, 100, 100, 101, 101, 106, 106, 106, 106, 111, 111, 114, 114, 124, 124, 124, 124, 136, 136, 139, 139, 147, 147, 153, 153, 181, 181, 181, 181, 188, 188, 195, 195, 206, 206, 206, 206], "q = (0, 1/2, 1/2)": [33, 33, 36, 36, 37, 37, 40, 40, 44, 44, 44, 44, 46, 46, 49, 49, 50, 50, 55, 55, 56, 56, 58, 58, 62, 62, 62, 62, 65, 65, 65, 65, 73, 73, 78, 78, 106, 106, 110, 110, 112, 112, 116, 116, 116, 116, 118, 118, 121, 121, 122, 122, 124, 124, 127, 127, 158, 158, 159, 159, 176, 176, 181, 181, 185, 185, 186, 186, 213, 213, 215, 215], "q = (1/2, 1/2, 0)": [34, 34, 34, 34, 38, 38, 38, 38, 45, 45, 45, 45, 50, 50, 50, 50, 52, 52, 52, 52, 55, 55, 55, 55, 62, 62, 62, 62, 67, 67, 67, 67, 74, 74, 74, 74, 108, 108, 108, 108, 115, 115, 115, 115, 116, 116, 116, 116, 122, 122, 122, 122, 126, 126, 126, 126, 158, 158, 158, 158, 178, 178, 178, 178, 186, 186, 186, 186, 214, 214, 214, 214], "q = (0, 1/2, 0)": [34, 34, 35, 35, 38, 38, 40, 40, 42, 42, 43, 43, 46, 46, 48, 48, 51, 51, 56, 56, 57, 57, 59, 59, 60, 60, 61, 61, 66, 66, 67, 67, 74, 74, 75, 75, 106, 106, 109, 109, 114, 114, 115, 115, 116, 116, 118, 118, 120, 120, 123, 123, 125, 125, 127, 127, 158, 158, 159, 159, 176, 176, 181, 181, 185, 185, 186, 186, 213, 213, 215, 215], "q = (1/2, 1/2, 1/2)": [35, 35, 35, 35, 39, 39, 39, 39, 42, 42, 42, 42, 50, 50, 50, 50, 54, 54, 54, 54, 56, 56, 56, 56, 62, 62, 62, 62, 63, 63, 63, 63, 76, 76, 76, 76, 108, 108, 108, 108, 114, 114, 114, 114, 117, 117, 117, 117, 121, 121, 121, 121, 126, 126, 126, 126, 158, 158, 158, 158, 178, 178, 178, 178, 186, 186, 186, 186, 214, 214, 214, 214]}, "dispersion_cm-1": {"(ζ, 0, 0)": {"ζ = 0": [0, 0, 0, 26, 26, 29, 32, 34, 35, 35, 36, 36, 38, 39, 39, 46, 47, 48, 51, 52, 52, 53, 55, 55, 57, 58, 61, 62, 63, 64, 66, 67, 71, 76, 77, 77, 99, 100, 102, 103, 104, 105, 106, 106, 109, 111, 115, 116, 121, 122, 123, 131, 134, 135, 139, 140, 145, 147, 154, 155, 181, 181, 181, 181, 187, 189, 191, 203, 204, 207, 207, 208], "ζ = 1/4*": [8, 10, 17, 23, 26, 27, 31, 34, 35, 36, 36, 37, 39, 39, 39, 44, 45, 49, 49, 52, 53, 54, 55, 56, 56, 56, 60, 63, 64, 65, 67, 68, 70, 75, 76, 76, 99, 100, 101, 102, 104, 106, 106, 106, 109, 111, 115, 116, 121, 122, 123, 129, 136, 136, 140, 141, 144, 146, 153, 154, 181, 181, 181, 181, 188, 189, 193, 201, 205, 206, 207, 208], "ζ = 1/2": [16, 16, 18, 18, 29, 29, 30, 30, 36, 36, 38, 38, 38, 38, 39, 39, 44, 44, 52, 52, 54, 54, 54, 54, 58, 58, 60, 60, 65, 65, 70, 70, 71, 71, 75, 75, 100, 100, 101, 101, 105, 105, 106, 106, 110, 110, 116, 116, 121, 121, 126, 126, 137, 137, 141, 141, 144, 144, 153, 153, 181, 181, 181, 181, 188, 188, 197, 197, 206, 206, 208, 208]}, "(0, ζ, 0)": {"ζ = 0": [0, 0, 0, 26, 26, 29, 32, 34, 35, 35, 36, 36, 38, 39, 39, 46, 47, 48, 51, 52, 52, 53, 55, 55, 57, 58, 60, 62, 63, 64, 66, 67, 71, 76, 77, 77, 99, 100, 102, 103, 104, 105, 106, 109, 111, 115, 116, 120, 121, 122, 123, 131, 134, 135, 139, 140, 141, 145, 147, 155, 181, 181, 181, 187, 188, 189, 191, 202, 203, 206, 207, 208], "ζ = 1/4*": [23, 27, 28, 30, 31, 36, 36, 40, 40, 44, 45, 46, 46, 48, 48, 49, 50, 50, 51, 52, 54, 55, 56, 57, 60, 60, 61, 62, 66, 67, 67, 69, 71, 72, 72, 73, 102, 103, 106, 106, 110, 111, 112, 112, 116, 116, 118, 120, 120, 121, 123, 126, 128, 129, 131, 133, 146, 149, 150, 151, 180, 180, 184, 185, 185, 187, 190, 193, 209, 209, 209, 211], "ζ = 1/2": [34, 34, 35, 35, 38, 38, 40, 40, 42, 42, 43, 43, 46, 46, 48, 48, 51, 51, 56, 56, 57, 57, 59, 59, 60, 60, 61, 61, 66, 66, 67, 67, 74, 74, 75, 75, 106, 106, 109, 109, 114, 114, 115, 115, 116, 116, 118, 118, 120, 120, 123, 123, 125, 125, 127, 127, 158, 158, 159, 159, 176, 176, 181, 181, 185, 185, 186, 186, 213, 213, 215, 215]}, "(0, 0, ζ)": {"ζ = 0": [0, 0, 0, 26, 26, 29, 32, 34, 35, 35, 36, 36, 38, 39, 39, 46, 47, 48, 51, 52, 52, 53, 55, 55, 57, 58, 60, 62, 63, 64, 66, 67, 71, 76, 77, 78, 99, 100, 102, 103, 104, 105, 106, 106, 109, 111, 115, 116, 120, 122, 123, 131, 134, 139, 140, 141, 144, 147, 155, 159, 181, 181, 181, 181, 188, 189, 190, 191, 203, 206, 207, 213], "ζ = 1/4*": [9, 9, 17, 23, 27, 27, 32, 34, 36, 36, 36, 37, 38, 39, 42, 46, 47, 47, 48, 50, 51, 51, 52, 55, 55, 57, 61, 62, 63, 67, 67, 70, 71, 74, 76, 79, 99, 100, 102, 103, 104, 105, 106, 106, 109, 112, 114, 116, 121, 122, 124, 129, 134, 136, 141, 143, 143, 147, 156, 159, 181, 181, 181, 181, 188, 189, 189, 191, 204, 205, 208, 212], "ζ = 1/2": [17, 17, 18, 18, 30, 30, 32, 32, 36, 36, 36, 36, 38, 38, 41, 41, 46, 46, 50, 50, 50, 50, 52, 52, 56, 56, 62, 62, 67, 67, 68, 68, 73, 73, 78, 78, 99, 99, 102, 102, 105, 105, 106, 106, 111, 111, 114, 114, 121, 121, 126, 126, 135, 135, 142, 142, 146, 146, 157, 157, 181, 181, 181, 181, 188, 188, 190, 190, 204, 204, 210, 210]}}, "density_of_states": {"bin_width_cm-1": 20, "percent_of_modes": [1, 12, 23, 15, 0, 17, 11, 6, 2, 10, 6]}, "mean_frequency_cm-1": 98, "mean_frequency_by_element_cm-1": {"Cs": 59, "Ag": 68, "Cl": 135}, "debye_temperature_of_the_mean_frequency_K": 189, "widest_gap_cm-1": 20, "branch_groups": [{"branches": 36, "range_cm-1": [0, 79], "kinetic_energy_percent": {"Cs": 61, "Ag": 28, "Cl": 12}}, {"branches": 24, "range_cm-1": [99, 159], "kinetic_energy_percent": {"Cl": 88}}, {"branches": 12, "range_cm-1": [176, 215], "kinetic_energy_percent": {"Cl": 89, "Ag": 10}}], "zero_point_energy_meV_per_atom": 18.3, "vibrational_free_energy_meV_per_atom": {"50 K": 16, "100 K": 7, "200 K": -25, "298 K": -70, "600 K": -251, "1000 K": -550}, "vibrational_entropy_J_per_K_mol_atoms": {"50 K": 10.8, "100 K": 23.1, "200 K": 38.6, "298 K": 48.2, "600 K": 65.4, "1000 K": 78.1}, "isochoric_heat_capacity_J_per_K_mol_atoms": {"50 K": 14.2, "100 K": 20.6, "200 K": 23.7, "298 K": 24.3, "600 K": 24.8, "1000 K": 24.9}, "isochoric_specific_heat_at_298_K_J_per_g_K": 0.304, "mean_on_site_force_constant_N_per_m": {"Cs": 32, "Ag": 44, "Cl": 43}, "rms_displacement_along_one_axis_at_298_K_Å": {"Cs": 0.165, "Ag": 0.186, "Cl": 0.17}, "rms_displacement_along_one_axis_at_0_K_Å": {"Cs": 0.05, "Ag": 0.056, "Cl": 0.067}, "rms_displacement_by_axis_at_298_K_Å": {"Cs": {"a": 0.161, "b": 0.169, "c": 0.163}, "Ag": {"a": 0.189, "b": 0.188, "c": 0.18}, "Cl": {"a": 0.165, "b": 0.174, "c": 0.169}}}, "ground_state": {"method": "r²SCAN+rVV10", "program": "dft", "energy_above_hull_meV_per_atom": 6, "magnetic_order": "none"}, "notes_on_the_results": {"notes": ["The zone's boundary is listed only where a wave doubles the cell. The softest mode there has 50% of its kinetic energy on Cs, 29% on Ag and 20% on Cl, and moves the atoms mostly along b."]}, "run_times": {"this_property": ["r²SCAN+rVV10 single point (24 atoms, 24 k-points): 38 s on 4 vCPUs (AMD EPYC).", "r²SCAN+rVV10 single point, 98 runs: from 12 s (24 atoms, 24 k-points) to 48 s (48 atoms, 12 k-points) on 16 vCPUs, summing to 43 min.", "r²SCAN DFPT permittivity and Born charges with their ground state (24 atoms, 12 k-points, further k-points of its own for the field's response): 43 s on 16 vCPUs (AMD EPYC).", "phonopy, phonon spectrum and thermal properties from given force constants (24 atoms): 4 s on 4 vCPUs (AMD EPYC).", "phonopy, phonon density of states from given force constants (24 atoms): 3 s on 4 vCPUs (AMD EPYC).", "phonopy, phonon dispersion from given force constants (24 atoms): 2 s on 4 vCPUs (AMD EPYC).", "Together these used 12 vCPU-hours."]}}